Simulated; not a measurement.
{"title": "Ligand's decomposition on a metal, on bare W(110): first NMe₂ is adsorbed alone; and in this step it breaks at its N–C bond", "sort": "ligand's decomposition on a metal", "process": "Steps of this sort occur in chemical vapour and atomic layer deposition. These molecules and this surface are one of many combinations that were calculated for comparison, and need not be a working process.", "equation": "NMe₂* → NMe* + CH₃*", "notation": "A star marks what is bound to the surface.", "surface": "bare W(110), carrying the product of HNMe₂ → NMe₂* + H", "molecules": ["HNMe₂, dimethylamine"], "series": [{"series": "on several surfaces: first NMe₂ is adsorbed alone; and in this step it breaks at its N–C bond", "what_changes": "the surface", "here": "bare W(110)"}], "method": {"slab": "The slab was cut from the bulk crystal, with 4 atomic layers. The lowest 2 are held at the bulk's places. The cell has r²SCAN+rVV10's own lattice constants. For this record DFT relaxed all but the 32 held atoms of the slab's 73 (W₆₄C₂H₆N), in a periodic cell of 10.95 by 10.95 Å at 109° (1.13 nm²) that is 22.5 Å high.", "dft": "Plane-wave PAW DFT in our DFT code, with a cutoff of 510 eV (around which the plane waves fade out), a 3×3 mesh of k-points centred on Γ, Gaussian smearing of 0.2 eV and a dipole correction. Structures were converged on r²SCAN+rVV10's own forces, to 0.03 eV/Å unless a doubt says otherwise, by our optimiser, in which a learned potential only chooses the next point. Each energy is then a single point with a search for lower electronic states, magnetic ones included. The values in rev-vdW-DF2 and RPBE are such single points on r²SCAN+rVV10's structures, and not those methods' own minima or saddles. RPBE has no dispersion term, so can put a state that dispersion binds, as it does a large adsorbed molecule, far too high.", "search": "Paths were searched with the potential PET-MAD (PET-MAD-S 1.6, learned from r²SCAN without spin), with D3(BJ) added. From 6 choices of reacting atoms it relaxed 224 poses with the bonds half made, tried to climb from 35 of them to saddles, and drove the bonds from 20 other starts, and found 21 paths, repeats included. The choices were of these sorts: with the ligand's C brought to a W atom bonded to ten W; with the ligand's C brought to a W atom bonded to one N and ten W. A second learned potential made 158 further searches for saddles. The path that is given began as the second potential's proposal. 4 of the lowest paths were then tried in DFT. The record gives one that runs downhill from the gas if there is one, and otherwise the lowest, preferring those without side reactions. Each saddle has a negative curvature in DFT, and was followed down on both sides. A lower path, or another reaction altogether, may exist.", "zero_point_terms": "They are harmonic, from the vibrations of 12 atoms at and around the reacting bonds, with all the others held. Each is for r²SCAN+rVV10's own states, and needn't suit a method whose value is between others.", "warnings": "The optimiser's points go through the program's interface for dynamics, which can warn of a trajectory's energy whenever the search jumps to an unrelated structure. A real change of electronic state at a given structure shows against its single point, and is then listed as a doubt."}, "known_errors": ["This sort of step hasn't been checked against measurements. Where 17 of our saddles' energies from the gas were set against experiments, mostly for small molecules on silicon and metals, r²SCAN+rVV10 was off by 0.38 eV on average (70% of their mean size), and too low in 16. On the same structures the error was 0.30 eV (55%) in rev-vdW-DF2, 0.28 eV (51%) in RPBE.", "In 97 random steps of this kind, searched with one potential, a second search with twice the tries found a path more than 0.1 eV lower, or one with no barrier, in 16, where barriers averaged 0.9 eV. Three slower ones hadn't ended, and neither search can find a mechanism that wasn't among its routes.", "On our structures, mostly of non-metals, VASP's single points repeated 133 of r²SCAN+rVV10's barriers to 0.008 eV on average (1% of their mean size), and 159 reaction energies to 0.012 eV (1%). A finer k-mesh moved such values by under 0.01 eV on average (under 1%), and by 0.17 eV at most.", "Energies are electronic ones, extrapolated to no smearing, with no zero-point, thermal or entropy terms and no spin–orbit coupling. They hold for this slab and coverage, and the slab's size wasn't varied for this case."], "reacting_bonds": {"site_and_mechanism": "with the ligand's C brought to a W atom bonded to ten W", "bonds_to_break": ["N66–C65"], "pairs_that_the_search_drew_together": ["C65–W63"], "bonds_free_to_break_or_stay": ["N66–W52", "N66–W64"]}, "outcome": "One saddle was found on the path.", "values": [{"quantity": "barrier", "definition": "The energy of the saddle less that of the surface before the step.", "eV": {"r²SCAN+rVV10": 1.35, "rev-vdW-DF2": 1.31, "RPBE": 1.35}, "agreement": "The slab's 2 methods with dispersion span 0.04 eV, or 3% of r²SCAN+rVV10's value.", "zero_point_term_to_add_eV": {"r²SCAN+rVV10": -0.12}}, {"quantity": "reverse barrier", "definition": "The energy of the saddle less that of the path's end.", "eV": {"r²SCAN+rVV10": 2.96, "rev-vdW-DF2": 2.7, "RPBE": 2.61}, "agreement": "The slab's 2 methods with dispersion span 0.26 eV, or 9% of r²SCAN+rVV10's value.", "zero_point_term_to_add_eV": {"r²SCAN+rVV10": -0.02}}, {"quantity": "reaction energy", "definition": "The energy of the path's end less that of the surface before the step. It's negative where the step releases energy. The product is the minimum in which this path ends, and may not be the lowest.", "eV": {"r²SCAN+rVV10": -1.62, "rev-vdW-DF2": -1.39, "RPBE": -1.26}, "agreement": "The slab's 2 methods with dispersion agree on the sign, and span 0.23 eV, or 14% of r²SCAN+rVV10's value. RPBE, without dispersion, has the same sign as r²SCAN+rVV10.", "zero_point_term_to_add_eV": {"r²SCAN+rVV10": -0.11}}, {"quantity": "reaction energy to the lowest product found", "definition": "The same equation's energy, to the lowest product of a separate search over sites and conformers, which a learned potential proposed and DFT relaxed. No path to that product was calculated. This case's series take this value. Its route or site, before it relaxed: with the ligand's C brought to a W atom bonded to one N and ten W. In it N66 is bonded to C65, W51, W52 and W63; C67 is bonded to H72, H71, H73, W64, W60 and W61.", "eV": {"r²SCAN+rVV10": -1.74, "rev-vdW-DF2": -1.52, "RPBE": -1.45}, "agreement": "The slab's 2 methods with dispersion agree on the sign, and span 0.22 eV, or 13% of r²SCAN+rVV10's value. RPBE, without dispersion, has the same sign as r²SCAN+rVV10."}], "rate_constants": {"about": "log₁₀ of rates in s⁻¹ over one saddle at one site, by harmonic transition-state theory. Each takes its method's energies, and r²SCAN+rVV10's quantum vibrations of the atoms that the zero-point terms cover, with those under 50 cm⁻¹ raised to that. The spread is that of the methods with dispersion. It isn't the whole error, since tunnelling, other paths, anharmonic motion and the other atoms' entropy are left out. None is given where a barrier is too low for the theory, or from a molecule that the method binds by under 3kT. They haven't been checked against measurements, and aren't rates of growth or etching.", "tables": [{"of": "From the surface before the step over the saddle.", "rates": [{"celsius": 100, "log10_per_second": {"r²SCAN+rVV10": -3.7, "rev-vdW-DF2": -3.2, "RPBE": -3.7}, "spread_in_decades": 0.5}, {"celsius": 200, "log10_per_second": {"r²SCAN+rVV10": -0.1, "rev-vdW-DF2": 0.3, "RPBE": -0.1}, "spread_in_decades": 0.4}, {"celsius": 300, "log10_per_second": {"r²SCAN+rVV10": 2.3, "rev-vdW-DF2": 2.6, "RPBE": 2.3}, "spread_in_decades": 0.3}, {"celsius": 400, "log10_per_second": {"r²SCAN+rVV10": 4.0, "rev-vdW-DF2": 4.2, "RPBE": 3.9}, "spread_in_decades": 0.2}]}, {"of": "Backwards from the path's end over the saddle.", "rates": [{"celsius": 100, "log10_per_second": {"r²SCAN+rVV10": -26.5, "rev-vdW-DF2": -22.9, "RPBE": -21.7}, "spread_in_decades": 3.6}, {"celsius": 200, "log10_per_second": {"r²SCAN+rVV10": -18.0, "rev-vdW-DF2": -15.2, "RPBE": -14.2}, "spread_in_decades": 2.8}, {"celsius": 300, "log10_per_second": {"r²SCAN+rVV10": -12.5, "rev-vdW-DF2": -10.1, "RPBE": -9.3}, "spread_in_decades": 2.4}, {"celsius": 400, "log10_per_second": {"r²SCAN+rVV10": -8.6, "rev-vdW-DF2": -6.6, "RPBE": -5.9}, "spread_in_decades": 2.0}]}]}, "states": {"about": "All of these are r²SCAN+rVV10's, unless a key names another method. An atom's number is its place in the cell, and a bonded neighbour is any atom within about 1.3 times the sum of the covalent radii, which at a saddle can be a mere contact. Energies count from the surface before the step, with any arriving gas far away. An imaginary wavenumber is from DFT's curvature along a direction that the optimiser's model gave, so its size is a lower limit. A d band's centre is taken from 10 eV below the Fermi level to 5 eV above. The dipole is the whole cell's, and is positive where its positive end is on top.", "in_order": [{"state": "the surface before the step", "is": "a minimum", "energy_eV": 0.0, "lengths_Å": {"N66–C65": 1.48, "C65–W63": 3.13, "N66–W52": 2.2, "N66–W64": 2.2}, "bonded_neighbours_Å": {"W52": "N66 2.20, 10 W at 2.71 to 3.20", "W63": "10 W at 2.64 to 3.16", "W64": "N66 2.20, 10 W at 2.71 to 3.20", "C65": "H70 1.10, H69 1.10, H68 1.10, N66 1.48", "N66": "C65 1.48, C67 1.48, W52 2.20, W64 2.20"}, "bader_charges_e": {"W52": 0.28, "W63": -0.03, "W64": 0.27, "C65": 0.35, "N66": -1.2}, "work_function_eV": 4.28, "d_band_centres_from_the_fermi_level_eV": {"W52": -0.24, "W63": -0.29, "W64": -0.24}, "dipole_e_Å": 0.5}, {"state": "the path's start", "is": "a minimum", "energy_eV": 0.0, "lengths_Å": {"N66–C65": 1.47, "C65–W63": 3.12, "N66–W52": 2.2, "N66–W64": 2.2}}, {"state": "the saddle", "is": "a saddle", "energy_eV": 1.35, "lengths_Å": {"N66–C65": 1.97, "C65–W63": 2.29, "N66–W52": 2.12, "N66–W64": 2.08}, "imaginary_wavenumber_per_cm": 630, "bonded_neighbours_Å": {"W52": "N66 2.12, 10 W at 2.71 to 3.16", "W63": "H68 2.02, C65 2.29, N66 2.56, 10 W at 2.74 to 3.19", "W64": "N66 2.08, 10 W at 2.69 to 3.18", "C65": "H69 1.09, H70 1.09, H68 1.16, W63 2.29", "N66": "C67 1.48, W64 2.08, W52 2.12, W63 2.56"}, "bader_charges_e": {"W52": 0.26, "W63": 0.25, "W64": 0.31, "C65": -0.19, "N66": -1.13}, "work_function_eV": 4.23, "dipole_e_Å": 0.53}, {"state": "the path's end", "is": "a minimum", "energy_eV": -1.62, "lengths_Å": {"N66–C65": 2.92, "C65–W63": 2.28, "N66–W52": 2.08, "N66–W64": 2.04}, "bonded_neighbours_Å": {"W52": "N66 2.08, 10 W at 2.69 to 3.15", "W63": "N66 2.18, C65 2.28, 10 W at 2.73 to 3.18", "W64": "N66 2.04, 10 W at 2.68 to 3.18", "C65": "H70 1.10, H68 1.13, H69 1.13, W63 2.28, W62 2.38, W51 2.51", "N66": "C67 1.46, W64 2.04, W52 2.08, W63 2.18"}, "bader_charges_e": {"W52": 0.31, "W63": 0.51, "W64": 0.34, "C65": -0.57, "N66": -1.37}, "work_function_eV": 4.35, "dipole_e_Å": 0.45, "other_bonds_since_the_reactants": "W51–C65, W62–C65, W62–H68 and W63–N66 formed"}]}, "structures": {"about": "Positions in Å of the reacting groups and the atoms that hold them, with the vacuum along +z. The slab is periodic in its plane, so two bonded atoms may be printed a cell apart. The minima and saddles are r²SCAN+rVV10's.", "the path's start": "W51 5.48 -0.01 12.63; W52 4.55 2.55 12.73; W62 3.66 -2.59 12.63; W63 2.74 -0.04 12.61; W64 1.84 2.61 12.73; C65 3.14 1.40 15.35; N66 3.19 2.57 14.46; C67 3.23 3.74 15.37; H68 3.10 0.44 14.80; H69 4.04 1.34 15.98; H70 2.25 1.44 15.99", "the saddle": "W51 5.53 -0.03 12.61; W52 4.57 2.56 12.71; W62 3.66 -2.59 12.61; W63 2.73 -0.01 12.76; W64 1.79 2.60 12.68; C65 3.14 0.28 14.99; N66 3.13 2.09 14.19; C67 3.01 2.75 15.51; H68 3.16 -0.79 14.57; H69 4.11 0.42 15.48; H70 2.30 0.36 15.67", "the path's end": "W51 5.55 -0.07 12.68; W52 4.56 2.57 12.69; W62 3.68 -2.57 12.67; W63 2.73 0.01 12.75; W64 1.77 2.62 12.66; C65 3.96 -0.97 14.41; N66 3.11 1.78 13.95; C67 3.13 1.90 15.41; H68 4.03 -2.05 14.72; H69 4.93 -0.53 14.76; H70 3.21 -0.57 15.10"}, "run_times": ["search for the lowest product with the learned potential PET-MAD and D3(BJ), 2 runs (73 to 74 atoms): 142 to 273 s each on 16 vCPUs (AMD EPYC).", "first guesses at the step's saddles with the learned potential PET-MAD and D3(BJ), 2 runs (73 to 74 atoms): 171 to 223 s each on 16 vCPUs (AMD EPYC, Intel Xeon).", "relaxations with a learned potential, and not DFT, 2 runs (73 atoms): 27 s each on one shared H100.", "checks of the proposed structures with the learned potential PET-MAD and D3(BJ), 3 runs (73 to 74 atoms): 17 to 50 s each on 8 vCPUs (AMD EPYC, Intel Xeon).", "r²SCAN+rVV10 relaxation in our DFT code, with the learned potential PET-MAD choosing the steps, 9 runs (64 to 73 atoms): 97 to 446 s each on 16 vCPUs (AMD EPYC, Intel Xeon).", "r²SCAN+rVV10 single point in our DFT code, with a search for lower electronic states, 12 runs (64 to 73 atoms): 421 to 1,618 s each on 16 vCPUs (AMD EPYC, AMD EPYC 9755, Intel Xeon).", "r²SCAN+rVV10 relaxation of a molecule in our DFT code, with the learned potential PET-MAD choosing the steps (10 atoms): 24 s on 8 vCPUs (AMD EPYC).", "r²SCAN+rVV10 single point of a molecule in our DFT code, with a search for lower electronic states (10 atoms): 20 s on 8 vCPUs (AMD EPYC).", "search for the step's paths with the learned potential PET-MAD and D3(BJ) (73 atoms): 2,603 s on 16 vCPUs (AMD EPYC).", "searches for saddles and their ends with a learned potential, and not DFT, 3 runs (73 atoms): 11 to 178 s each on one shared H100.", "turning groups about their bonds, with no energies: 2 s on 4 vCPUs (AMD EPYC).", "r²SCAN+rVV10 search for saddles and their ends in our DFT code, with the learned potential PET-MAD choosing the steps (73 atoms): 7,472 s on 16 vCPUs (Intel Xeon).", "rev-vdW-DF2 single point in our DFT code, with a search for lower electronic states, 2 runs (73 atoms): 329 to 1,004 s each on 16 vCPUs (AMD EPYC, Intel Xeon).", "RPBE single point in our DFT code, with a search for lower electronic states, 2 runs (73 atoms): 238 to 287 s each on 16 vCPUs (AMD EPYC).", "rev-vdW-DF2 single points on 2 structures in our DFT code, with a search for lower electronic states (73 atoms): 564 s on 16 vCPUs (AMD EPYC).", "RPBE single points on 2 structures in our DFT code, with a search for lower electronic states (73 atoms): 699 s on 16 vCPUs (AMD EPYC).", "r²SCAN+rVV10 force constants by finite differences in our DFT code, 3 runs (73 atoms): 4,224 to 6,037 s each on 16 vCPUs (Intel Xeon)."]}